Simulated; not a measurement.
{"formula": "Cs2Hg3I8", "space_group": "Cm", "property": "the gap in a hybrid that is tuned to an exact condition in this crystal", "method": {"name": "an optimally tuned hybrid, starting from the crystal as relaxed in r²SCAN+rVV10", "program": "Our DFT code; Quantum ESPRESSO 7.5 and the patched development version 8.0dev_s227 for the tuning; Wannier90 4.0.3", "run_in": "an optimally tuned hybrid with spin–orbit coupling", "in_general": "It is a PBE-based variant of Wing et al.'s hybrid (arXiv:2012.03278). Exact exchange has a share 1/ε∞ at long range. At short range it is tuned until removing an electron from a valence Wannier function costs its level's depth. Elements beyond Ni bring spin–orbit coupling. On 16 simple solids' measured cells, ours missed measured gaps by 0.13 eV on average, 0.4 at worst, allowing for omitted zero-point motion. Quantum ESPRESSO gives the energies, Wannier90 the function, pydefect the images' term and our DFT code the bands. Our own scripts find the share and the function's level and spread, and take spin–orbit coupling and off-mesh edges from a simpler hybrid.", "caveats": ["With r²SCAN's permittivity in place of a hybrid's, this version's gaps lay 0.1 eV under the published method's on average in 16 solids, and 0.3 eV under at most."]}, "notes": ["The crystal as relaxed in r²SCAN+rVV10 was calculated, with no atom moved, in a hybrid based on PBE whose share of exact exchange changes smoothly with the distance between electrons, from one value to another, and is half-way at 1.3 Å. That distance, set by a range parameter of 0.2 per bohr, is held fixed. Quantum ESPRESSO and Wannier90 tuned the share, and our DFT code gave the bands.", "None of the solids behind this hybrid's stated error has an element beyond Ba, so its error here may be larger."], "structure": {"cell": {"a": 7.37, "b": 21.858, "c": 7.665, "beta": 110.16}, "sites": [["Cs", "4b", 0, 0.1309, 0], ["Hg", "2a", 0.2257, 0, 0.5516], ["Hg", "4b", 0.3784, 0.1942, 0.6405], ["I", "2a", 0.3204, 0, 0.9272], ["I", "2a", 0.8759, 0, 0.2753], ["I", "4b", 0.0101, 0.3067, 1.0202], ["I", "4b", 0.4606, 0.3086, 0.4961], ["I", "4b", 0.4777, 0.0943, 0.4646]], "relaxed_in": "r²SCAN+rVV10", "starting_structure": "a calculated one from the Materials Project"}, "values": {"band_gap_by_the_optimally_tuned_hybrid_in_eV": 3.47, "excess_of_the_least_direct_gap_over_the_band_gap_by_the_optimally_tuned_hybrid_in_eV": 0, "tuned_share_of_exact_exchange_at_short_range_in_%": 46.6, "spread_of_the_Wannier_function_that_it's_tuned_on_in_Å²": 2.6}, "notes_on_the_results": {"notes": ["At long range the share is 23.6%, the inverse of the electronic permittivity, which by perturbation theory in r²SCAN is 4.24, the mean of the principal values 4.13, 4.17 and 4.42.", "The share at short range was tuned on a Wannier function of the topmost isolated valence bands (21 per formula unit). Of the functions nearest to I, which make up 89% of the levels near the valence top, it had the highest mean level in a first trial. Its centre is at I, and its spread is 2.60 Å².", "In exact theory, taking an electron out of the highest filled level costs just that level's depth. A solid's bands are too spread out to show whether a hybrid obeys this, so it is asked of the function. In a cell of 39 atoms, with 0.41 eV added for the hole's periodic images, taking the electron out cost 0.30 eV more than the depth at a share of 29%, and 0.03 eV more than the depth at a share of 45%. A straight line through those gives the tuned share, 46.6%. An error of a tenth in the images' term would move that by 2.4 points.", "Band gap in the tuned hybrid, with spin–orbit coupling: 3.47 eV, direct, at Γ. Without the coupling the band gap is 3.79 eV. The change that the coupling makes was found on a coarser k-mesh."]}, "run_times": {"this_calculation": ["Our DFT code, r²SCAN DFPT permittivity and Born charges with their ground state (13 atoms, 40 k-points, further k-points of its own for the field's response): 1.7 min on 16 vCPUs (Intel Xeon).", "pydefect, image-charge correction: 2 s on 4 vCPUs (AMD EPYC).", "Our DFT code, PBE-based global hybrid single point with band energies (13 atoms, 20 k-points, bands at 4 k-points): 3.1 min on 32 vCPUs (Intel Xeon).", "Our DFT code, PBE-based global hybrid single point with band energies (13 atoms, 10 k-points, bands at 5 k-points): 2.9 min on 16 vCPUs (AMD EPYC).", "Our DFT code, range-separated hybrid single point (13 atoms, 20 k-points): 1.9 min on 32 vCPUs (AMD EPYC).", "Our DFT code, range-separated hybrid single point (13 atoms, 10 k-points): 89 s on 16 vCPUs (AMD EPYC).", "Our DFT code, r²SCAN+SOC single point with band energies (13 atoms, 12 k-points, with a search for the band edges over many further k-points): 57 s on 16 vCPUs (Intel Xeon).", "Our DFT code, PBE-based global hybrid+SOC single point with band energies (13 atoms, 10 k-points, bands at 1 k-point): 18 min on 32 vCPUs (AMD EPYC)."]}}